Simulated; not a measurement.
{"formula": "LaY2Sn", "space_group": "Cmcm", "property": "magnetic ground state among collinear orders", "method": {"name": "r²SCAN", "program": "dft", "known_error": "On metals with no moment on V to Ni or in an f shell in our tests, it told rightly whether a magnet has a net moment or is an antiferromagnet in 4 of 7, gave moments to 7 of 18 that have no magnetic order, and made weak magnets' moments several times too large. Its competing phases and elements may have used any of our builds. Put on one zero, their energies agreed within 0.13 meV per atom in nine of ten, but about one magnetic run in fifty ended in another state."}, "notes": ["The moments are spins alone, and a site's is that within a sphere whose radius is about 0.4 of its atom's shortest bond.", "A label such as Y1 counts that element's sites, in the structure's order.", "The values with spin–orbit coupling rest on a further run, with no atom moved and the spins started along c. All the others leave it out.", "The polarisation is averaged over about 0.1 eV.", "r²SCAN can give a metal moments that are too large, or that the real one lacks, and can choose the wrong order."], "caution": "Some of these results are doubtful; see the notes after them.", "structure": {"cell": {"a": 4.724, "b": 23.015, "c": 4.821}, "sites": [["La", "4c", 0, 0.1955, 0.25], ["Y", "4c", 0, 0.5657, 0.25], ["Y", "4c", 0, 0.9412, 0.25], ["Sn", "4c", 0, 0.3416, 0.25]], "relaxed_in": "r²SCAN", "starting_structure": "a calculated one from the Alexandria database"}, "values": {"magnetic_order": "ferromagnetic", "kind_of_order_is_decided_in_this_method": true, "net_moment_μB_per_formula_unit": 0.99, "magnetisation_T": 0.088, "site_moments_μB": {"La": 0.26, "Y1": 0.1, "Y2": [0.17, -0.04], "Sn": -0.05}, "spin_polarisation_at_fermi_level_percent": 34, "with_spin_orbit": {"sizes_of_spin_moments_μB": {"La": 0.26, "Y": {"from": 0.03, "to": 0.17}}, "net_spin_moment_μB_per_formula_unit": 1.02}, "without_it_on_the_same_k_points": {"sizes_of_spin_moments_μB": {"La": 0.26, "Y": {"from": 0.03, "to": 0.17}}, "net_spin_moment_μB_per_formula_unit": 1.02}, "list_of_orders": [{"order": "parallel spins", "energy_meV_per_magnetic_atom": -1.3}, {"order": "parallel spins (0.1 μB on Y)", "energy_meV_per_magnetic_atom": 0}, {"order": "spins opposed in all of the Y2–Y2 pairs at 3.62 Å", "energy_meV_per_magnetic_atom": 10.6}, {"order": "no moments", "energy_meV_per_magnetic_atom": 46}]}, "ground_state": {"method": "r²SCAN", "program": "dft", "energy_above_hull_meV_per_atom": 49}, "notes_on_the_results": {"notes": ["By their coarse meshes of k-points, the list's energies can be several meV off.", "This is the lowest state found from ten collinear starts. The list's distances and energies, per magnetic atom, are from rougher runs with fewer k-points, on the structure relaxed from parallel spins. With the full k-points, and relaxed only where that promised a gain, the best other state lies 11.9 meV per magnetic atom higher. The atoms that count as magnetic here are all of the La and 1/4 of the Y."]}}